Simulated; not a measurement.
{"formula": "La3ZnSn", "space_group": "C2/m", "property": "plasma frequency and Fermi velocity", "method": {"name": "r²SCAN", "program": "The DFT code and BoltzTraP2 26.3.1", "known_error": "In our tests on 28 metals, its plasma frequencies missed the measured ones by 13% in the median and were mostly too high, most of all in the magnets Fe and FeSn, at 1.7 and 2.6 times the measured."}, "notes": ["BoltzTraP2 interpolated the bands from 1504 irreducible k-points. The sums over the Fermi surface are at 300 K, without spin–orbit coupling. The plasma frequency is Drude's, unscreened. All electrons are taken to have one mean free path λ, which isn't calculated. Correlations that make electrons heavier are left out."], "values": {"plasma_frequency_eV": 2.15, "rms_fermi_velocity_1e5_m_per_s": 2.76, "resistivity_times_mean_free_path_1e-16_ohm_m2": 31.0, "lowest_plasma_frequency_eV": 1.87, "highest_plasma_frequency_eV": 2.42, "resistivity_times_mean_free_path_along_best_axis_1e-16_ohm_m2": 24.6, "resistivity_times_mean_free_path_along_worst_axis_1e-16_ohm_m2": 42.6}, "structure": {"cell": {"a": 18.809, "b": 4.767, "c": 6.935, "beta": 94.31}, "sites": [["La", "4i", 0.0028, 0, 0.2719], ["La", "4i", 0.2093, 0, 0.6151], ["La", "4i", 0.3783, 0, 0.9698], ["Zn", "4i", 0.2234, 0, 0.0882], ["Sn", "4i", 0.4027, 0, 0.4805]], "relaxed_in": "r²SCAN", "starting_structure": "a calculated one from the Alexandria database"}, "ground_state": {"method": "r²SCAN", "program": "dft", "energy_above_hull_meV_per_atom": 89, "magnetic_order": "none"}, "notes_on_the_results": {"notes": ["The plasma frequency is 2.42 eV at 6° from [101], 2.13 along b and 1.87 at 22° from c, with a root mean square of 2.15. On their own k-mesh, these sums have 0.72 states per eV and atom at the Fermi level.", "The resistivity times λ is 24.6 × 10⁻¹⁶ Ω m² at 8° from [101], 30.5 along b and 42.6 at 25° from c, with a harmonic mean of 31.0."]}, "run_times": {"this_property": ["r²SCAN single point with band energies, 7 runs (10 atoms, 162 k-points): from 12 s (bands at 69 k-points) to 61 s (bands at 1,504 k-points) on 16 vCPUs (AMD EPYC), summing to 3.0 min.", "BoltzTraP2, band interpolation and Boltzmann transport, 4 runs (10 atoms, 6 bands): from 2 s (69 irreducible k-points) to 10 s (1,504 irreducible k-points) on 4 vCPUs (AMD EPYC), summing to 17 s.", "Together these used 48 vCPU-minutes."]}}